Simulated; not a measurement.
{"formula": "Mg14NiGa", "space_group": "Amm2", "property": "Bader charges", "method": {"name": "r²SCAN, with Bader's analysis of the density", "program": "our DFT code", "known_error": "In our tests on over 100 crystals, our DFT code's and VASP's mean charges of an element differed by 0.01 e in the median, and by about 0.3 e at most, in perchlorates, where our DFT code's match a calculation with all the electrons."}, "notes": ["A Bader charge is not an oxidation state: in a salt it's usually smaller, and in an alloy it also counts how the atoms share the space.", "Our own script averages the atoms' charges, and gives any maximum of the density on a bond between two like atoms of a non-metal or metalloid to those atoms.", "Electrons between the atoms, as in an electride, count as an atom's unless the density has a maximum there."], "caution": "Some of these results are doubtful; see the notes after them.", "structure": {"cell": {"a": 9.864, "b": 6.315, "c": 10.676}, "sites": [["Mg", "2a", 0, 0, 0], ["Mg", "2a", 0, 0, 0.4994], ["Mg", "4c", 0.2493, 0, 0.6705], ["Mg", "4c", 0.255, 0, 0.1688], ["Mg", "4d", 0, 0.2492, 0.2543], ["Mg", "4e", 0.5, 0.2474, 0.2315], ["Mg", "8f", 0.2786, 0.2423, 0.9263], ["Ni", "2b", 0.5, 0, 0.0149], ["Ga", "2b", 0.5, 0, 0.5025]], "relaxed_in": "r²SCAN", "starting_structure": "a calculated one from the Alexandria database"}, "values": {"mean_charges_e": {"Mg": null, "Ni": -3.73, "Ga": -2.79}, "mean_basin_volumes_Å3": {"Mg": 13.4, "Ni": 47.8, "Ga": 43.6}, "electrons_outside_the_atoms_per_formula_unit": null}, "ground_state": {"method": "r²SCAN", "program": "our DFT code", "energy_above_hull_meV_per_atom": 83, "magnetic_order": "none"}, "notes_on_the_results": {"notes": ["The density has maxima away from the nuclei, whose 5.61 electrons per formula unit belong to no atom.", "Some are so faint that a small change of the density could remove them. Mg has +0.87 e with them and about +0.73 without, so its charge is not settled.", "The basins leave out 16% of the cell, where the density is under 0.001 electrons per bohr³ or belongs to no atom."]}, "run_times": {"this_property": ["Our DFT code, r²SCAN single point with Bader charges (16 atoms, 640 k-points): 51 s on 16 vCPUs (AMD EPYC)."]}}